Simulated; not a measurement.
{"formula": "HgCoPu2O8", "space_group": "Cmmm", "property": "refractive index and optical absorption", "method": {"name": "r²SCAN+U by independent particles, moved to HSE06's gap, without excitons, local fields, phonons or spin–orbit coupling", "program": "dft", "known_error": "We have no test on magnets, and in our tests on 54 other crystals with direct gaps over 1.2 eV, it missed the refractive index measured below the gap by 3% on average."}, "notes": ["Spin–orbit coupling, which is left out, splits a partly filled f shell, and may change the gap and this spectrum markedly.", "The onsets share the error of HSE06's gap. We have no test on such magnets, and in our tests on four magnetic dioxides of actinides HSE06 missed the measured gap by 0.3 eV on average.", "The remaining notes are on the crystal's structure and ground state.", "A partly filled 5f shell has several states in r²SCAN, and a calculation can end in one that is up to 0.1 eV per atom above the lowest, with another gap and another ranking of the magnetic orders.", "r²SCAN puts the filled 5f levels of plutonium too high and the empty ones too low, so the real gap may be much wider than r²SCAN's, as it was by 1.5 to 2 eV in our tests of three dioxides.", "r²SCAN+U can choose the wrong magnetic order, or give one to a crystal that really has none."], "caution": "Some of these results are doubtful; see the notes after them.", "structure": {"cell": {"a": 6.581, "b": 6.767, "c": 7.212}, "sites": [["Hg", "2a", 0, 0, 0], ["Co", "2d", 0, 0, 0.5], ["Pu", "4l", 0, 0.5, 0.2605], ["O", "4g", 0.3105, 0, 0], ["O", "4h", 0.2968, 0, 0.5], ["O", "8n", 0, 0.2257, 0.2766]], "relaxed_in": "r²SCAN+U (U = 2.3 eV on Co)", "starting_structure": "a calculated one from the Alexandria database"}, "values": {"refractive_index_at_long_wavelengths": 2.57, "electronic_permittivity": 6.64, "refractive_index_at_589_nm": 2.78, "refractive_index_at_589_nm_by_polarisation": {"along a": 2.76, "along b": 2.76, "along c": 2.81}, "birefringence_at_long_wavelengths": 0.572, "birefringence_at_589_nm": 0.055, "abbe_number": null, "onset_of_direct_absorption_at_1_per_μm_eV": 1.99, "onset_above_band_gap_eV": 0.08, "onset_of_direct_absorption_at_10_per_μm_eV": 1.99, "direct_absorption_at_589_nm_per_μm": 33, "efficiency_of_an_ideal_solar_cell_0.5_μm_thick_by_direct_absorption_percent": 21.9}, "ground_state": {"method": "r²SCAN+U", "program": "dft", "energy_above_hull_meV_per_atom": 63, "magnetic_order": "antiferromagnetic"}, "notes_on_the_results": {"notes": ["Every transition is moved up by 1.24 eV, which makes the least direct gap 1.99 eV, as in HSE06. The band gap in HSE06 is 1.91 eV, and without phonons nothing is absorbed between the two.", "The transition across r²SCAN+U's least direct gap is weak: its Kane energy 2|p|²/m is 0.23 eV, as a mean over polarisations (0.00 along a, 0.00 along b and 0.68 along c). No transition at that point up to 3.0 eV higher has a mean Kane energy of 1 eV. But absorption is strong just above that gap, so the transition across the least direct gap doesn't describe the edge.", "Some polarisation reaches 1 per μm at 1.99 eV, and at 2.66 eV all of them do, a spread of 0.67 eV. By axis, it is first reached at 2.04 eV along a, 2.44 eV along b and 1.99 eV along c.", "Up to 9 eV, the mean ε₂, smoothed by 0.1 eV, has 5 peaks, of which the lowest in energy and the most prominent are 7.6 at 2.1 eV, 3.7 at 3.2 eV, 4.3 at 4.0 eV and 5.7 at 6.4 eV.", "Light of 589 nm lies above the direct gap, so the index there is the real part of a complex one, which we haven't tested and which can change fast with the wavelength. The mean index doesn't rise from 656 nm to 486, where it is 3.26 and 2.52, so it has no Abbe number.", "The mean indices, the absorption, its onsets and the efficiency are from n and k averaged over the three principal polarisations, whose permittivities are the eigenvalues of the complex tensor. The electronic permittivity is the mean of those eigenvalues in the static limit, and so needn't be the mean index squared. At 589 nm the three polarisations have indices of 2.76, 2.76 and 2.81, and coefficients 4πk/λ of 6.4, 0.04 and 94 per μm. Where the polarisations differ much, a real film or powder can be far from their mean, depending on its grains' size and orientation. Strong transitions at lower photon energies push at least one polarisation's ε₁ near or below zero there. Local fields and those transitions' lifetimes would move and weaken that resonance, so the values at this wavelength are only rough.", "Sunlight (AM1.5G) offers 16.8 mA/cm² above the band gap of 1.91 eV, of which a film 500 nm thick on a mirror, with no reflection at its front, absorbs 14.8 by direct transitions. With only the radiative loss of a perfect absorber with that gap, a film's efficiency would be 21.9%. That is as uncertain as the absorption near the edge.", "The shift exceeds the gap that it corrects, so the strength of the absorption near the edge is uncertain. Where that absorption is strong, the index is uncertain too, even at long wavelengths. In a magnet one shift for all transitions is crude, and those within an ion's own shell, which colour many such crystals, are missing. Its magnetic order, with its orbitals, has less symmetry than the given structure, and so adds to any difference between polarisations. Domains, or warmth, would average that part out. With Pu, spin–orbit coupling could lower the edge by anything from almost nothing to about 1.2 eV, and no value from this spectrum is corrected for that. If p, d or f levels of Hg and Pu form a band edge, spin–orbit coupling mixes them, which can brighten a weak or forbidden transition, though not one that parity forbids, and can shrink the spread between polarisations. r²SCAN+U misplaces the f levels of Pu, so the transitions from or to them are unreliable.", "The order of its spins splits polarisations that the given structure makes alike, so the spread of the onsets is unsure, and the birefringence may owe something to that order.", "The remaining notes are on the crystal's structure and ground state.", "The ground state's moments on plutonium are the spins alone, without the orbital moments that spin–orbit coupling brings. The real moments on plutonium, and their order, may be quite different, or they may vanish.", "In its magnetic order, a distortion strains the crystal by up to 0.9% and shifts atoms by up to 0.08 Å, which is averaged out in the structure that is given."]}, "run_times": {"this_property": ["HSE06 single point with band energies, 2 runs (24 atoms, 24 k-points, bands at 5 k-points, spin-polarised): 6.7 to 9.3 min each on 16 vCPUs (AMD EPYC).", "PBEsol+U single point, 2 runs (24 atoms, 8 k-points, spin-polarised): 7 to 15 s each on 4 vCPUs (AMD EPYC).", "PBEsol+U search for the lowest filling of the orbitals (24 atoms, 8 k-points, spin-polarised, light settings): 2.2 min on 4 vCPUs (AMD EPYC).", "r²SCAN+U single point with independent-particle optics, 2 runs (24 atoms, 128 k-points, spin-polarised): 87 s (1 k-point for the optics, 89 empty bands) and 44 min (128 empty bands, k·p interpolation between the k-points) on 16 vCPUs (Intel Xeon).", "Together these used 17 vCPU-hours."]}}